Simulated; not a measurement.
{"formula": "TaNbC2", "space_group": "R3m", "property": "electric field gradients and quadrupole couplings", "method": {"name": "r²SCAN", "program": "dft", "known_error": "In our tests on 74 crystals, 83 quadrupole couplings of various elements lay typically 10% from the measured ones, and within 25% four times in five, though small ones can be far off."}, "notes": ["The gradients are for atoms at rest. Vzz is the tensor's principal value of largest size. A coupling is the size of eQVzz/h, for the isotope's tabulated quadrupole moment Q (Stone, IAEA, INDC(NDS)-0833, 2021). A site's number counts its element's sites in the structure's order.", "Spin–orbit coupling is left out, which can move the gradients at and beside Ta. In our tests it moved some heavy elements' by next to nothing, and Bi's in Bi₂Se₃ by over half."], "caution": "Some of these results are doubtful; see the notes after them.", "values": {"sites": {"Ta": {"Vzz_1e21_V_per_m2": -10.3, "asymmetry": 0.0, "isotope": "181Ta", "quadrupole_coupling_size_MHz": 791, "highest_NQR_line_MHz": 169}, "Nb": {"Vzz_1e21_V_per_m2": -4.8, "asymmetry": 0.0, "Vzz_axis": "along c", "isotope": "93Nb", "quadrupole_coupling_size_MHz": 37.1, "highest_NQR_line_MHz": 6.18}, "C1": {"Vzz_1e21_V_per_m2": -0.11, "asymmetry": 0.0}, "C2": {"Vzz_1e21_V_per_m2": 0.76, "asymmetry": 0.0}}}, "structure": {"cell": {"a": 3.118, "c": 16.231}, "sites": [["Ta", "3a", 0, 0, 0], ["Nb", "3a", 0, 0, 0.1777], ["C", "3a", 0, 0, 0.4193], ["C", "3a", 0, 0, 0.5919]], "relaxed_in": "r²SCAN", "starting_structure": "a calculated one from the Alexandria database"}, "ground_state": {"method": "r²SCAN", "program": "dft", "energy_above_hull_meV_per_atom": 72, "magnetic_order": "none"}, "notes_on_the_results": {"notes": ["By Löwdin's projections, Nb's d orbitals hold 4.00 electrons, and dxy + dx²−y² − (dxz + dyz)/2 − dz² is +0.02, with z along the axis of Vzz. These counts move charge from anions to cations, so they compare only between sites with like neighbours, and to about 0.03 electron. A positive imbalance makes Vzz more positive, but uneven p orbitals, which aren't counted, often outweigh it.", "At Ta, C1 and C2, a coarser mesh of k-points may change the gradient by up to a quarter, or by 0.04 × 10²¹ V/m² where it is small.", "The remaining notes are on the crystal's structure and ground state.", "The crystal lies 72 meV per atom above another structure of this formula, one from our own calculations in space group P6_3/mmc."]}, "run_times": {"this_property": ["r²SCAN single point with electric field gradients (4 atoms, 23,328 k-points): 17 s on 16 vCPUs (AMD EPYC).", "r²SCAN single point with electric field gradients (4 atoms, 8,788 k-points): 33 s on 4 vCPUs (AMD EPYC).", "r²SCAN single point (4 atoms, 4,624 k-points): 34 s on 4 vCPUs (AMD EPYC).", "Together these used 9.0 vCPU-minutes."]}}